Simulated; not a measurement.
{"series": "Permittivity and gap: Ruddlesden–Popper Sr₃Ti₂O₇ with n times 1 Hf for Ti, in the lowest arrangement found, stress-free", "what_changes": "the share", "about": "These values are gathered from the members' own records, and the series may have further members that aren't given here. A pair of members is compared in the methods that have both. The methods disagree on it if two put it in opposite orders, each by more than any stated margin, and it's otherwise too close to tell if one is within that margin. Signs are counted likewise. A percentage is null where the mean size is within the margin. Agreement between methods doesn't show that they're right.", "quantities": [{"quantity": "1000 over the mean static permittivity", "methods_and_checks": [{"for": ["n = 0"], "about": "DFT in VASP at 0 K, in small ordered cells, from structures that the learned potential PET-MAD proposed. Each functional has its own relaxations. A ferroelectric cell's permittivity is that of one frozen domain. So a dopant or strain that makes it more polar can lower it here, and yet raise it at room temperature, by bringing the Curie point nearer. No such permittivity has a check against measurements. Of the checks against measurements that bear on such cells, r²SCAN+rVV10 passed 2 and missed 2, as the members' records say."}, {"for": ["n = 1 in 2 formula units, Sr₆Ti₃HfO₁₄", "n = 2 in 2 formula units, Sr₆Ti₂Hf₂O₁₄"], "about": "DFT in VASP at 0 K, in small ordered cells, from structures that the learned potential PET-MAD proposed. Each functional has its own relaxations. A ferroelectric cell's permittivity is that of one frozen domain. So a dopant or strain that makes it more polar can lower it here, and yet raise it at room temperature, by bringing the Curie point nearer. No such permittivity has a check against measurements. Of the checks against measurements that bear on such cells, r²SCAN+rVV10 passed 2 and missed 3, as the members' records say. It missed the check of changes with doping and alloying. A doped cell is one arrangement in one shape of cell, either of which can decide the sign of a change."}], "members": [{"member": "n = 0", "r²SCAN+rVV10": 9.9, "PBEsol": 7.2, "LDA": 11.2}, {"member": "n = 1 in 2 formula units, Sr₆Ti₃HfO₁₄", "note": "By formal charges, its ions' shifts give a polarisation in µC/cm² of 1.2 in r²SCAN+rVV10, 1.5 in PBEsol and 1.5 in the LDA. Its own record lists a doubt.", "r²SCAN+rVV10": 8.4, "PBEsol": 4.4, "LDA": 11.2}, {"member": "n = 2 in 2 formula units, Sr₆Ti₂Hf₂O₁₄", "note": "As the cell repeats, its added Hf atoms form endless sheets of sites under 4 Å apart. By formal charges, its ions' shifts give a polarisation in µC/cm² of 5.8 in r²SCAN+rVV10, 8.4 in PBEsol and 6 in the LDA. Its own record lists a doubt.", "r²SCAN+rVV10": 17.2, "PBEsol": 26.6, "LDA": 20.9}], "agreement": {"margin": 0.4, "all methods": {"on_each_member's_sign": {"agree": 3, "disagree": 0}, "on_each_pair's_order": {"agree": 2, "disagree": 0, "too_close_to_tell": 1}}, "PBEsol against r²SCAN+rVV10": {"on_each_member's_sign": {"agree": 3, "disagree": 0}, "on_each_pair's_order": {"agree": 3, "disagree": 0}, "mean_difference": 0.9, "mean_absolute_difference_as_percent_of_the_mean_size": 45.4, "mean_absolute_difference_in_changes_between_members_as_percent_of_their_mean_size": 152.3}, "LDA against r²SCAN+rVV10": {"on_each_member's_sign": {"agree": 3, "disagree": 0}, "on_each_pair's_order": {"agree": 2, "disagree": 0, "too_close_to_tell": 1}, "mean_difference": 2.6, "mean_absolute_difference_as_percent_of_the_mean_size": 22.0, "mean_absolute_difference_in_changes_between_members_as_percent_of_their_mean_size": 27.3}}}, {"quantity": "the permittivity between fields of ±1 MV/cm along the most polarisable axis", "methods_and_checks": [{"for": ["n = 0"], "about": "DFT in VASP at 0 K, in small ordered cells, from structures that the learned potential PET-MAD proposed. Each functional has its own relaxations. Of the checks against measurements that bear on such cells, r²SCAN+rVV10 passed none and missed 1, as the members' records say."}, {"for": ["n = 1 in 2 formula units, Sr₆Ti₃HfO₁₄", "n = 2 in 2 formula units, Sr₆Ti₂Hf₂O₁₄"], "about": "DFT in VASP at 0 K, in small ordered cells, from structures that the learned potential PET-MAD proposed. Each functional has its own relaxations. Of the checks against measurements that bear on such cells, r²SCAN+rVV10 passed none and missed 1, as the members' records say. A doped cell is one arrangement in one shape of cell, either of which can decide the sign of a change."}], "members": [{"member": "n = 0", "r²SCAN+rVV10": 113.0, "PBEsol": 136.0, "LDA": 106.0}, {"member": "n = 1 in 2 formula units, Sr₆Ti₃HfO₁₄", "note": "Its own record lists a doubt.", "r²SCAN+rVV10": 99.1, "PBEsol": 118.0, "LDA": 94.2}, {"member": "n = 2 in 2 formula units, Sr₆Ti₂Hf₂O₁₄", "note": "As the cell repeats, its added Hf atoms form endless sheets of sites under 4 Å apart. The field switches it in r²SCAN+rVV10. Its own record lists a doubt.", "r²SCAN+rVV10": 126.0, "PBEsol": 53.9, "LDA": 117.0}], "agreement": {"margin": 3.2, "all methods": {"on_each_member's_sign": {"agree": 3, "disagree": 0}, "on_each_pair's_order": {"agree": 1, "disagree": 2}}, "PBEsol against r²SCAN+rVV10": {"on_each_member's_sign": {"agree": 3, "disagree": 0}, "on_each_pair's_order": {"agree": 1, "disagree": 2}, "mean_difference": -10.1, "mean_absolute_difference_as_percent_of_the_mean_size": 33.7, "mean_absolute_difference_in_changes_between_members_as_percent_of_their_mean_size": 353.5}, "LDA against r²SCAN+rVV10": {"on_each_member's_sign": {"agree": 3, "disagree": 0}, "on_each_pair's_order": {"agree": 3, "disagree": 0}, "mean_difference": -6.97, "mean_absolute_difference_as_percent_of_the_mean_size": 6.2, "mean_absolute_difference_in_changes_between_members_as_percent_of_their_mean_size": 15.2}}}, {"quantity": "the gap, in eV", "methods_and_checks": [{"for": ["n = 0"], "about": "DFT in VASP at 0 K, in small ordered cells, from structures that the learned potential PET-MAD proposed. Each functional has its own relaxations, but for the hybrids and any G₀W₀, which are on the r²SCAN+rVV10 structures. Of the checks against measurements that bear on such cells, HSE06 passed 1 and missed none, as the members' records say."}, {"for": ["n = 1 in 2 formula units, Sr₆Ti₃HfO₁₄", "n = 2 in 2 formula units, Sr₆Ti₂Hf₂O₁₄"], "about": "DFT in VASP at 0 K, in small ordered cells, from structures that the learned potential PET-MAD proposed. Each functional has its own relaxations, but for the hybrids and any G₀W₀, which are on the r²SCAN+rVV10 structures. Of the checks against measurements that bear on such cells, HSE06 passed 1 and missed none, as the members' records say. A doped cell is one arrangement in one shape of cell, either of which can decide the sign of a change."}], "members": [{"member": "n = 0", "r²SCAN+rVV10": 2.35, "PBEsol": 1.92, "LDA": 1.91, "HSE06": 3.47, "dielectric-dependent hybrid": 3.61}, {"member": "n = 1 in 2 formula units, Sr₆Ti₃HfO₁₄", "note": "Its own record lists a doubt.", "r²SCAN+rVV10": 2.41, "PBEsol": 2.0, "LDA": 2.01, "HSE06": 3.54, "dielectric-dependent hybrid": 3.78}, {"member": "n = 2 in 2 formula units, Sr₆Ti₂Hf₂O₁₄", "note": "As the cell repeats, its added Hf atoms form endless sheets of sites under 4 Å apart. Its own record lists a doubt.", "r²SCAN+rVV10": 2.6, "PBEsol": 2.41, "LDA": 2.23, "HSE06": 3.73, "dielectric-dependent hybrid": 4.11}], "agreement": {"margin": 0.02, "all methods": {"on_each_member's_sign": {"agree": 3, "disagree": 0}, "on_each_pair's_order": {"agree": 3, "disagree": 0}}, "PBEsol against r²SCAN+rVV10": {"on_each_member's_sign": {"agree": 3, "disagree": 0}, "on_each_pair's_order": {"agree": 3, "disagree": 0}, "mean_difference": -0.343, "mean_absolute_difference_as_percent_of_the_mean_size": 14.0, "mean_absolute_difference_in_changes_between_members_as_percent_of_their_mean_size": 96.0}, "LDA against r²SCAN+rVV10": {"on_each_member's_sign": {"agree": 3, "disagree": 0}, "on_each_pair's_order": {"agree": 3, "disagree": 0}, "mean_difference": -0.403, "mean_absolute_difference_as_percent_of_the_mean_size": 16.4, "mean_absolute_difference_in_changes_between_members_as_percent_of_their_mean_size": 28.0}, "HSE06 against r²SCAN+rVV10": {"on_each_member's_sign": {"agree": 3, "disagree": 0}, "on_each_pair's_order": {"agree": 3, "disagree": 0}, "mean_difference": 1.13, "mean_absolute_difference_as_percent_of_the_mean_size": 45.9, "mean_absolute_difference_in_changes_between_members_as_percent_of_their_mean_size": 4.0}, "dielectric-dependent hybrid against r²SCAN+rVV10": {"on_each_member's_sign": {"agree": 3, "disagree": 0}, "on_each_pair's_order": {"agree": 3, "disagree": 0}, "mean_difference": 1.38, "mean_absolute_difference_as_percent_of_the_mean_size": 56.2, "mean_absolute_difference_in_changes_between_members_as_percent_of_their_mean_size": 100.0}}}]}